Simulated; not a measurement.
{"formula": "LaPtCu", "space_group": "P6_3/mmc", "property": "orbital make-up of the electronic states", "method": {"name": "r²SCAN, with Löwdin's projections of the states", "program": "our DFT code", "known_error": "In our tests on 61 crystals, our DFT code and VASP agreed within 0.05 eV on a centre and 1 point on a share nine times in ten, but another choice of orbitals often changes a share by 10 to 60% of itself, and typically moves a centre by 0.1 eV, or by 0.3 for an early metal's d and 0.7 for a metal's p."}, "notes": ["Our DFT code projects the states on free atoms' orbitals, made orthogonal by Löwdin's method, and our own script averages over energy, so counts and shares are approximate.", "A shell's centre is the mean energy of the middle 80% of its filled states, over all its element's atoms, and its marks are the means around their 10% and 90% points. Its count includes its share of the bonds, so a formally empty shell has one too.", "Energies are from the Fermi level, and states are counted down to −12 eV, or −17 for La 5d. A shell may have gaps between its marks, so its centre is a mean and needn't be a level. Weight in a distant band can pull a mark far out, and the centre too.", "Densities of states are of both spins, and are converged to about 5%, except beside narrow peaks and in dips. Those at the Fermi level are averaged over about 0.1 eV, so beside a steep edge they take in its tail.", "The rest of the states lies in shells that aren't named, such as most elements' outer s, or in no orbital, as between the atoms. Most metals' empty p shells aren't projected on, so their neighbours' counts and shares take in part of that weight.", "The d shell of La is wide enough to take in part of the neighbours' states, so its weight in the filled states and at the Fermi level can be too high.", "The f shell of La is empty in the free atom, so its count is mixed in from other states, and its weight in the filled states and at the Fermi level depends much on the projection.", "These states are calculated without spin–orbit coupling, which would split Pt 5d."], "values": {"filled_shells": {"La 5d": {"electrons_per_atom": 2.1, "centre_eV": -2.98, "lower_mark_eV": -5.2, "upper_mark_eV": -0.4}, "La 4f": {"electrons_per_atom": 0.2, "centre_eV": -2.49, "lower_mark_eV": -4.3, "upper_mark_eV": -0.4}, "Pt 5d": {"electrons_per_atom": 9.1, "centre_eV": -3.42, "lower_mark_eV": -4.5, "upper_mark_eV": -1.9}, "Cu 3d": {"electrons_per_atom": 9.7, "centre_eV": -2.98, "lower_mark_eV": -4.2, "upper_mark_eV": -1.9}}, "states_at_the_fermi_level_per_eV_per_atom": 0.59, "mean_states_per_eV_per_atom_in_ranges_from_the_fermi_level": {"−1.5 to 0 eV": 0.44, "−0.3 to 0 eV": 0.36, "0 to 0.3 eV": 0.76, "0 to 1.5 eV": 0.85}, "shares_at_the_fermi_level_percent": {"La 5d": 52, "Pt 5d": 11, "Cu 3d": 5, "La 4f": 5, "the rest": 28}, "states_at_the_fermi_level_per_eV_per_atom_of_its_element": {"La 5d": 0.92, "La 4f": 0.082, "Pt 5d": 0.19, "Cu 3d": 0.086}}, "structure": {"cell": {"a": 4.379, "c": 7.78}, "sites": [["La", "2a", 0, 0, 0], ["Pt", "2c", "1/3", "2/3", 0.25], ["Cu", "2d", "1/3", "2/3", 0.75]], "relaxed_in": "r²SCAN", "starting_structure": "a calculated one from the Alexandria database"}, "ground_state": {"method": "r²SCAN", "program": "our DFT code", "energy_above_hull_meV_per_atom": 36, "magnetic_order": "none"}, "notes_on_the_results": {"notes": ["Within 1.5 eV of the Fermi level the density of states, per eV and atom and averaged over about 0.1 eV, is highest (1.39) at +1.25 eV. It stays above half of that from +0.58 to +1.48 eV. Within 1.5 eV of the Fermi level it is lowest (0.10) at −1.45 eV."]}, "run_times": {"this_property": ["Our DFT code, r²SCAN single point with density of states (6 atoms, 405 k-points, 2,601-point k-mesh for the density of states): 39 s on 4 vCPUs (Intel Xeon)."]}}